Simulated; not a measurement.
{"property": "capture of carriers at a defect's level", "host": "monoclinic HfO₂", "formula": "HfO2", "space_group": "P2_1/c", "defect": "In on a site of Hf next to N on a site of O", "symbol": "In_Hf–N_O", "level": "(0/-1)", "lies_on": "site 2 of O's 2 kinds (3 Hf at a mean 2.08 Å in the crystal)", "method": "Every value is calculated by DFT, and not measured, in our plane-wave PAW DFT code. Each is under its method's name: the screened hybrid HSE06; DD-r²SCAN, which is r²SCAN with a share of 1/ε∞ = 0.22 of unscreened exact exchange; the middle-range hybrid HISS; or plain r²SCAN, whose gap is too narrow. The cell has 144 sites, on r²SCAN's lattice, with one mean-value k-point and smooth cutoffs centred on 510 eV (HSE06 and HISS) and 540 eV (DD-r²SCAN and r²SCAN). Each charge's start came from a search of many sites, shapes and spins in r²SCAN and HSE06, on an earlier build. HSE06 relaxed those starts. To find two states that a downhill path joins, one charge's structure is then given the other charge and relaxed. Each method relaxed both states at those spins, and followed each along the line through the minima, with closed shells kept unpolarised. Lower electronic states were searched for at both minima's structures, and not at the other points. The points take a looser SCF tolerance than the default, which moved a test's energy by under 0.2 meV. Where the carrier leaves its orbital on the defect, the difference of the two curves is extended as a straight line. Levels have Kumagai and Oba's correction (Phys. Rev. B 89, 195205), and count from that method's own band edges. The ions beyond the cell are added, as a second vibration that a point charge displaces, to the relaxation energies, Huang–Rhys factors, light, barriers and cross-sections. Cross-sections follow Alkauskas, Yan and Van de Walle (Phys. Rev. B 90, 075202), on each method's anharmonic curves. All take HSE06's electron–phonon coupling with the bands within 26 meV of the edge, uncorrected for the cell's charge, and a point charge's Sommerfeld factor at HSE06's harmonic mean mass. That analysis is by our own code. There is no spin–orbit coupling, dispersion term, vibrational entropy or narrowing of the gap by vibrations.", "lab_check": {"result": "This kind missed most of the marks that were set before it was compared with measurements. Only its levels passed. The figures are HSE06's, mostly for Si, Ge and GaN, and no gate oxide or silicon nitride was checked.", "levels": "Passed in HSE06 and DD-r²SCAN, and missed in the other two. 55 of 57 were found, and missed by 0.13 eV on average (10% of the gap), and by up to 0.67. DD-r²SCAN's missed by 0.13, HISS's by 0.18 and r²SCAN's by 0.28. Differences within a host missed by 0.14 eV, which is 90% of their mean size, though those over 0.2 eV had the right sign in 93% of pairs. The only three in oxides (Ga₂O₃ and ZnO) were all about 0.4 eV too shallow (34 to 71% of their depth). HSE06's gaps of GaN and AlN are 8% too narrow, and the other hybrids' 5 to 16% too wide. Oxides' gaps may be further off.", "relaxation_energies": "Missed. 20 were too large by 0.17 eV on average (53% of the measured mean), as an offset and not a factor, and the other hybrids' were larger still. In GaN about 0.07 eV of that comes from how the measured ones are defined. Changes within a host were good to 28%, and those over 0.1 eV had the right sign in 96% of pairs. Ten phonon energies were 37% too low, largely as they leave out the ions beyond the cell.", "light": "Missed. All 16 energies were too low, by 0.45 eV on average (17%; DD-r²SCAN's missed by 12% and HISS's by 11%) and by up to 1.3 in ZnO, though changes over 0.2 eV within a host all had the right sign. Ten widths in GaN were within 11% on average, but their order was unreliable.", "cross_sections": "Missed badly. 30 of 44 got a value. The 16 that release under three times their relaxation energy were off by a median factor of 10, and by up to 10⁵. The other 14 were off by a median factor of about 6,000, and by up to 10¹⁰ or more, nearly all too low, as were all 7 at attractive centres.", "barriers": "Missed. The cross-sections' own had a value for only 11, which missed by 0.02 eV on average, or as much as their size. Of the 16 classical barriers on the curves, 8 were under 0.1 eV, and the rest were 0.12 to 2.3 eV. So a high barrier or a small cross-section here doesn't show that the real capture is slow."}, "known_error": "A random sample, of 69 levels of 25 defects, was repeated in HSE06 in a cell about twice as large, at one k-point. In gaps over 2 eV the levels moved by 0.3% of the gap on average, the relaxation energies by 1.5% of their mean and the barriers by 5% of theirs. In narrower gaps those were 1.3%, 7% and 27%, the last mostly in a few cases. Cross-sections typically moved under twofold, but at worst by over 10⁵ (in Ge). By the later, fuller set of those repeats, about one in nine distances between the minima, and one in seven Huang–Rhys factors, moved by 10% or more. Searching 26 crossings in all coordinates changed their barriers by about 20% of their mean, and lowered 5 by over 0.1 eV. In a small cell, VASP's HSE06 repeated 172 sums of the two relaxation energies to 0.3% of their mean in the wider gaps, and to 0.5% in the narrower. In one more it ended in another electronic state, and was 55% higher. A barrier that rests on an extended curve is rough. Searching 61 defects again, with three times the random moves, found a lower state at 7 of their 183 stable charges (4%).", "definitions": "Q is the mass-weighted distance along the straight line from the higher charge's minimum (x = 0) to the lower's (x = 1). A charge's relaxation energy is its energy at the other's structure above its own minimum. Its phonon energy is from the cell's curvature along Q about that minimum, and its Huang–Rhys factor counts the phonons in its relaxation. A barrier on the curves is the least classical energy at which the two states meet, with the carrier at its band's edge. Tunnelling or a crossing off the line can make a real activation energy far lower, and a repulsive centre's field adds to it. Marcus's is (released − λ)²/4λ, for the mean relaxation energy λ, where the two are within twofold. A capture is inverted if it releases more than the final charge's relaxation energy. Light's energies are vertical ones, between the level and that band's edge. They're given where they lie in the gap and both charges keep the carrier on the defect, and don't show that it glows. A width is at half height, for a Gaussian. It takes one vibration along the line for all those in the cell, and so is narrower than they would give wherever soft and stiff ones both take part. A cross-section is for direct capture by many phonons alone, into one final structure, and is the coefficient over √(3kT/m), with the density-of-states mass. It leaves out capture through excited or hydrogen-like states, other vibrations, Auger capture and light, so a real one can be far larger. The carrier is taken to be in its band, though many oxides trap holes by themselves. A host's atom between the sites, with an empty site beside it, has sometimes just swung aside by about 1 Å, with its bonds whole. A small v is a vacancy.", "notes_with_values_in_HSE06_unless_they_name_another_method": ["In this host HSE06 traps a hole with no defect, about 0.11 eV from its band's edge. So a defect binds one only by as much as its level is deeper than that.", "Some of these results are doubtful; see the notes after them."], "band_gap_eV": {"HSE06": 5.72, "DD-r²SCAN": 6.58, "HISS": 6.58, "r²SCAN": 4.59}, "level_above_valence_band_eV": {"HSE06": 1.99, "DD-r²SCAN": 2.16, "HISS": 2.4, "r²SCAN": 1.03}, "distance_between_the_minima_u½Å": {"HSE06": 5.95, "DD-r²SCAN": 5.91, "HISS": 5.94, "r²SCAN": 5.87}, "longest_move_of_an_atom_Å": {"HSE06": 0.79, "DD-r²SCAN": 0.78, "HISS": 0.81, "r²SCAN": 0.76}, "part_of_each_relaxation_energy_from_ions_beyond_the_cell_eV": 0.28, "states": [{"charge": 0, "net_spin_μB": 0, "structure_in_HSE06": "One In lies on a 7-fold site of Hf, with 6 O at 2.11 to 2.48 Å and 1 N at 2.15 Å. One N lies 0.60 Å from a 3-fold site of O, with 1 O at 1.49 Å, 1 In at 2.15 Å and 2 Hf at 2.16 to 2.17 Å. Those two atoms are 2.15 Å apart. Of the host's other atoms, these have drawn apart: Hf–O from 2.14 to 3.01 Å.", "relaxation_energy_eV": {"HSE06": 2.23, "DD-r²SCAN": 2.22, "HISS": 2.47, "r²SCAN": 1.56}, "phonon_energy_meV": {"HSE06": 68, "DD-r²SCAN": 66, "HISS": 72, "r²SCAN": 61}, "Huang_Rhys_factor": {"HSE06": 32.0, "DD-r²SCAN": 33.0, "HISS": 34.0, "r²SCAN": 24.0}}, {"charge": -1, "net_spin_μB": 1, "structure_in_HSE06": "One In lies on a 7-fold site of Hf, with 1 N at 2.10 Å and 6 O at 2.10 to 2.51 Å. One N lies on a 3-fold site of O, with 1 In at 2.10 Å, 2 Hf at 2.10 to 2.16 Å and 2 O at 2.60 to 2.66 Å. Those two atoms are 2.10 Å apart.", "relaxation_is_a_rough_one_from_an_extended_curve_in": "HSE06, DD-r²SCAN, HISS and r²SCAN", "relaxation_energy_eV": {"HSE06": 4.52, "DD-r²SCAN": 4.84, "HISS": 5.11, "r²SCAN": 4.28}, "phonon_energy_meV": {"HSE06": 36, "DD-r²SCAN": 37, "HISS": 38, "r²SCAN": 35}, "Huang_Rhys_factor": {"HSE06": 120.0, "DD-r²SCAN": 130.0, "HISS": 130.0, "r²SCAN": 120.0}}], "electron_capture": {"reaction": "In_Hf–N_O(0) + e⁻ → In_Hf–N_O(-1)", "centre": "neutral", "energy_released_eV": {"HSE06": 3.73, "DD-r²SCAN": 4.42, "HISS": 4.18, "r²SCAN": 3.56}, "barrier_rests_on_an_extended_curve_in": "HSE06, DD-r²SCAN, HISS and r²SCAN", "barrier_on_the_curves_eV": {"HSE06": 0.07, "DD-r²SCAN": 0.02, "HISS": 0.09, "r²SCAN": 0.06}, "no_cross_section": "No usable electron–phonon coupling was obtained."}, "hole_capture": {"reaction": "In_Hf–N_O(-1) + h⁺ → In_Hf–N_O(0)", "centre": "attractive", "energy_released_eV": {"HSE06": 1.99, "DD-r²SCAN": 2.16, "HISS": 2.4, "r²SCAN": 1.03}, "barrier_on_the_curves_eV": {"HSE06": 0.04, "DD-r²SCAN": 0.0, "HISS": 0.0}, "no_cross_section": "No usable electron–phonon coupling was obtained."}, "agreement_between_methods": {"the_level_lies": {"in the gap's lower half": "HSE06, DD-r²SCAN, HISS and r²SCAN"}, "the_lower_barrier_on_the_curves_is": {"neither, within 0.05 eV or both too high": "HSE06 and DD-r²SCAN", "the hole's": "HISS", "the electron's": "r²SCAN"}, "the_electron's_capture_is": {"not inverted": "HSE06, DD-r²SCAN, HISS and r²SCAN"}, "the_hole's_capture_is": {"not inverted": "HSE06, DD-r²SCAN, HISS and r²SCAN"}, "range_of_λ_among_the_hybrids_as_percent_of_its_mean": 12}, "atoms_in_HSE06": {"orbital_that_takes_the_carrier": "By Löwdin's projections at x = 0.43 and one k-point, which can make like atoms differ, it has 58% on N1 (mostly p) and 22% on O1 (mostly p), and 1% on the half of the atoms that is furthest from the defect.", "bonds_and_near_distances_that_change_most_Å_from_0_to_-1": ["O1–N1 1.494 → 2.770", "Hf4–O1 3.011 → 2.153", "Hf2–O11 2.120 → 2.244", "Hf3–O1 2.161 → 2.051", "Hf4–O13 2.028 → 2.134", "Hf3–O12 2.144 → 2.241"], "columns": "atom | place at x = 0, in Å from the defect's middle | move to x = 1, in Å | moments at x = 0 and 1, in μB | Bader charges likewise", "nearest_atoms": ["In1 | -0.68 -0.62 0.55 | -0.04 0.00 0.06 | 0.00 0.03 | 1.99 1.99", "N1 | 0.68 0.62 -0.55 | -0.25 0.35 0.41 | 0.00 0.76 | -0.94 -1.22", "O1 | 0.86 0.12 -1.95 | 0.01 -0.01 -0.79 | 0.00 0.03 | -0.97 -1.35", "O2 | 1.02 -1.79 0.98 | 0.05 0.11 -0.06 | 0.00 0.01 | -1.33 -1.34", "Hf1 | 2.18 2.04 0.07 | 0.02 0.03 0.06 | 0.00 0.04 | 2.73 2.72", "O3 | -1.42 -2.04 -0.89 | -0.01 0.01 0.02 | 0.00 0.00 | -1.38 -1.39", "Hf2 | -0.42 1.73 -2.05 | 0.10 -0.11 -0.01 | 0.00 0.03 | 2.70 2.73", "O4 | 0.12 0.24 2.41 | -0.11 -0.15 0.21 | 0.00 0.01 | -1.35 -1.35", "O5 | -2.33 0.58 1.57 | -0.02 0.01 0.02 | 0.00 0.00 | -1.40 -1.40", "O6 | -1.86 -2.13 1.79 | 0.00 -0.01 0.00 | 0.00 0.00 | -1.39 -1.39", "O7 | -1.98 0.60 -1.17 | 0.00 -0.02 -0.01 | 0.00 0.00 | -1.39 -1.39", "O8 | 1.39 2.76 -1.78 | 0.04 -0.04 0.01 | 0.00 0.01 | -1.37 -1.36", "O9 | 3.35 0.50 -1.06 | -0.11 0.01 0.00 | 0.00 0.01 | -1.39 -1.41", "Hf3 | 2.66 -1.00 -2.37 | -0.07 0.03 -0.10 | 0.00 0.00 | 2.77 2.77", "O10 | 0.93 3.44 0.88 | 0.05 0.10 -0.02 | 0.00 0.03 | -1.37 -1.36", "O11 | -1.39 3.17 -0.82 | 0.01 0.01 -0.02 | 0.00 0.01 | -1.41 -1.41", "O12 | 3.74 -2.02 -0.83 | -0.01 0.01 -0.01 | 0.00 0.00 | -1.40 -1.41", "Hf4 | 0.07 -0.61 -4.76 | 0.06 0.07 0.11 | 0.00 0.00 | 2.75 2.77", "O13 | -0.53 -2.02 -6.09 | 0.02 0.01 0.03 | 0.00 0.00 | -1.39 -1.41"]}, "curves_in_HSE06": {"columns": "x | Q in u½Å | the cell's energy in eV above its own minimum, of In_Hf–N_O(0) | of In_Hf–N_O(-1). Brackets mark a point that the curve leaves out, as one charge's electrons are changing their state there or before it, and a dash one that wasn't obtained.", "points": ["-0.28 | -1.68 | 2.676 | –", "-0.23 | -1.35 | 1.457 | –", "-0.16 | -0.97 | 0.625 | –", "-0.12 | -0.73 | 0.320 | (4.195)", "0.00 | 0.00 | 0.000 | (3.847)", "0.14 | 0.85 | 0.226 | 3.065", "0.29 | 1.70 | 0.659 | 2.081", "0.43 | 2.55 | 1.094 | 1.320", "0.57 | 3.40 | 1.441 | 0.765", "0.71 | 4.25 | 1.674 | 0.361", "0.86 | 5.10 | 1.818 | 0.098", "1.00 | 5.95 | 1.950 | 0.000", "1.17 | 6.99 | 2.277 | 0.187", "1.30 | 7.76 | 2.781 | 0.644", "1.43 | 8.50 | 3.605 | 1.451", "1.54 | 9.19 | 4.810 | 2.659"]}, "host_crystal": {"primitive_cell_Å": ["5.1136 0.0000 -0.0068", "0.0000 5.1816 0.0000", "-0.8647 0.0000 5.2237"], "supercell_matrix": [[-1, 2, -1], [1, 2, 1], [2, -1, -1]], "nearest_image_Å": 12.4, "means_over_directions_in_r²SCAN": {"optical_permittivity": 4.55, "static_permittivity": 17.6, "mean_longitudinal_optical_phonon_meV": 83}, "masses_of_one_band_and_valley_in_HSE06": {"electron": {"density_of_states": 1.6, "harmonic_mean": 1.3}, "hole": {"density_of_states": 3.1, "harmonic_mean": 2.7}}}, "notes_on_the_results": {"notes_with_values_in_HSE06_unless_they_name_another_method": ["This In_Hf–N_O(0) lies 0.10 eV above the lowest that was found at that charge, and so is metastable. The level between the two charges' lowest states is at 2.08 eV from the valence band's edge.", "In_Hf–N_O(0) is never the lowest charge (a negative U), by at least 0.13 eV: +1 and -2 are equal at 2.12 eV from the valence band's edge, though their lowest states and its own aren't all on one kind of site.", "At the other charge's structure In_Hf–N_O(0) has a lower electronic state than the one whose values are given: by 0.75 eV in HSE06 (net spin 2 μB), 0.98 eV in DD-r²SCAN (net spin 2 μB), 0.98 eV in HISS (net spin 2 μB) and 0.57 eV in r²SCAN (net spin 2 μB).", "In_Hf–N_O(-1) is never the lowest charge (a negative U), by at least 0.10 eV: +1 and -2 are equal at 2.12 eV from the valence band's edge, though their lowest states and its own aren't all on one kind of site.", "In HSE06, DD-r²SCAN, HISS and r²SCAN an atom moves by over 0.6 Å, so one straight vibration describes the change only roughly."]}, "run_times": ["HSE06 relaxation and search for lower electronic states in our DFT code, 4 runs (144 atoms): 32 to 66 s each on one H100.", "HSE06 in our DFT code: both charges' relaxations, the points of both curves, and the searches for lower electronic states (144 atoms): 381 s on one H100.", "HSE06 relaxation of the perfect supercell, and band edges in the primitive cell, in our DFT code (144 atoms): 19 s on one H200.", "HSE06 electron–phonon couplings with the band edges in our DFT code (144 atoms): 78 s on one H100.", "DD-r²SCAN in our DFT code: both charges' relaxations, the points of both curves, and the searches for lower electronic states (144 atoms): 440 s on one H100.", "DD-r²SCAN relaxation of the perfect supercell, and band edges in the primitive cell, in our DFT code (144 atoms): 17 s on one H200.", "HISS in our DFT code: both charges' relaxations, the points of both curves, and the searches for lower electronic states (144 atoms): 465 s on one H100.", "HISS relaxation of the perfect supercell, and band edges in the primitive cell, in our DFT code (144 atoms): 49 s on one H200.", "r²SCAN in our DFT code: both charges' relaxations, the points of both curves, and the searches for lower electronic states (144 atoms): 1,592 s on 32 vCPUs (AMD EPYC 9755).", "r²SCAN relaxation of the perfect supercell, and band edges in the primitive cell, in our DFT code (144 atoms): 20 s on 32 vCPUs (AMD EPYC)."]}